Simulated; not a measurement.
{"formula": "In2MoO6", "space_group": "P4_2/mnm", "property": "doping limits", "method": {"name": "r²SCAN supercells of the charged native defects, at one k-point, corrected for their size, and set against HSE06's band edges", "program": "VASP 6.6.1, with our DFT code for the band edges and the permittivity, and pydefect 0.10.1 for the correction", "known_error": "Where two crystals' limits differed by 0.75 eV or more, the one with the lower value had reached the higher measured carrier density in 26 of 26 p-type pairs, mostly against three oxides, and 36 of 47 n-type ones, and in wide gaps the limits can be too hopeful by 0.7 eV or more."}, "notes": ["The limits are from vacancies of In, Mo and O; the vacancy of a whole MoO₆ ion; interstitial In, Mo and O; the antisites O on Mo, O on In, Mo on O, Mo on In, In on O and In on Mo. Net charges are in brackets, with any spin. With its electrons paired, each is taken at its usual charges, or, if it has none, at growing charges of both signs, up to one that is too great for it, and beyond 4 only as far as its ions' full charges lead. Unpaired electrons are tried where one of those states has a level for them. A listed state needn't be the defect's stable one anywhere in the gap, and at a high charge may include carriers that the host traps beside it. No molecular ion was calculated as an interstitial. The supercell has 72 atoms, and its images lie 9.6 Å apart. There, at one mean-value k-point, away from Γ, VASP relaxed 110 defect structures with PBEsol, and then, with r²SCAN, each defect's best at each charge that it held. A relaxation stops, often at its first step in the second functional, once it is predicted to gain under 4 meV more in the first or 8 meV in the second, and that gain is counted. One that runs out of steps may have up to 50 meV left. The size correction (after Kumagai and Oba) uses a static permittivity of 38 to 40 by axis.", "A limit is the Fermi level at which the first of these native defects costs nothing, and says nothing of whether a dopant dissolves or is shallow.", "The remaining notes are on the crystal's structure and ground state.", "The gap in r²SCAN is typically 20 to 30% too narrow, by our tests."], "caution": "Some of these results are doubtful; see the notes after them.", "structure": {"cell": {"a": 4.815, "c": 9.549}, "sites": [["In", "4e", 0, 0, 0.3354], ["Mo", "2a", 0, 0, 0], ["O", "4f", 0.2827, 0.2827, 0], ["O", "8j", 0.3118, 0.3118, 0.3505]], "relaxed_in": "r²SCAN", "starting_structure": "a calculated one from the Alexandria database"}, "values": {"host_band_gap_eV": 2.32, "p_type_limit_above_valence_band_eV": 2.04, "n_type_limit_below_conduction_band_eV": -0.75, "growth_for_these_limits": "the best for each doping"}, "ground_state": {"method": "r²SCAN", "program": "our DFT code", "energy_above_hull_meV_per_atom": 79, "magnetic_order": "none"}, "notes_on_the_results": {"notes": ["Aligned by the mean electrostatic potential, HSE06's valence-band top lies 0.74 eV below r²SCAN's, and its conduction-band bottom 0.24 eV above r²SCAN's, whose gap is 1.33 eV with the supercell's settings. The chemical potentials are bounded by the crystal's competing phases, calculated in our DFT code with r²SCAN at 0 K, and by O₂ at 1000 K and 1 bar, with free energies from CODATA and the NIST-JANAF tables. Any lower form of its own formula is ignored. These energies put the crystal 79 meV per atom above its competing phases of other formulas, so it is taken as level with them, which narrows the chemical potentials' range or fixes them. No growth is in equilibrium with so unstable a crystal. Its own atoms' chemical potentials are on average 0.08 eV higher than those that are used, and one element's may be many times that, which could shift a limit either way.", "p-type limit: 2.04 eV, counted from the valence-band top into the gap. With the Fermi level there, Mo on In (3+) costs nothing. This is with chemical potentials, counted from the elements at 0 K, of −2.98 eV for In, −5.20 eV for Mo and −1.10 eV for O, in equilibrium with O₂ gas at 1000 K and 1 bar, solid In₂O₃ from the Materials Project and solid In₂Mo₃O₁₂ from the Materials Project.", "In that growth, with the Fermi level at the valence-band top, the formation energies, in the order in which the donors would pin it, are −6.12 eV for Mo on In (3+), −4.00 eV for Mo on In (2+, spin 1/2), −8.99 eV for interstitial Mo (6+), −2.67 eV for the O vacancy (2+), −9.83 eV for Mo on O (8+), −3.43 eV for interstitial In (3+), −7.88 eV for Mo on O (7+, spin 1/2), −5.31 eV for In on O (5+), −5.98 eV for Mo on O (6+), −4.12 eV for Mo on O (5+, spin 1/2), −3.14 eV for In on O (4+, spin 1/2), −3.83 eV for the MoO₆ vacancy (6+), −1.58 eV for In on O (3+), −1.99 eV for Mo on O (4+), 0.21 eV for Mo on O (3+, spin 1/2), 2.76 eV for Mo on O (2+), 7.96 eV for O on Mo (3+, spin 1/2), 8.75 eV for O on Mo (2+), 4.60 eV for O on In (+) and 9.02 eV for O on Mo (+, spin 1/2). Mo on In (3+) has 6 O at 1.83 to 2.21 Å, where In had 6 O at 2.13 to 2.19 Å.", "n-type limit: −0.75 eV, counted from the conduction-band bottom into the gap, and so inside the band. Only with the Fermi level there would the In vacancy (3−) cost nothing. This is with chemical potentials, counted from the elements at 0 K, of −1.38 eV for In, −2.00 eV for Mo and −2.17 eV for O, in equilibrium with solid In₂O₃ from the Materials Project, solid In₂Mo₃O₁₂ from the Materials Project and solid MoO₂ from the Materials Project.", "In that growth, with the Fermi level at the conduction-band bottom, the formation energies, in the order in which the acceptors would pin it, are 2.24 eV for the In vacancy (3−), 3.28 eV for In on Mo (3−), 3.43 eV for interstitial O (2−), 4.21 eV for In on Mo (2−, spin 1/2), 6.53 eV for O on In (3−), 13.60 eV for the Mo vacancy (6−), 13.14 eV for the Mo vacancy (5−, spin 1/2), 6.16 eV for O on In (2−, spin 1/2), 12.85 eV for the Mo vacancy (4−, spin 1), 13.02 eV for O on Mo (4−), 11.02 eV for the Mo vacancy (3−, spin 3/2), 4.12 eV for interstitial O (−, spin 1/2), 13.25 eV for O on Mo (3−, spin 1/2), 11.12 eV for the Mo vacancy (2−, spin 1), 13.68 eV for O on Mo (2−, spin 1), 6.93 eV for O on In (−), 13.71 eV for the Mo vacancy (−, spin 1/2) and 14.61 eV for O on Mo (−, spin 1/2). Where a defect costs more at a greater charge, by these energies it never takes that charge with the Fermi level in the gap. For O on Mo (6−) there is only a rough estimate from PBEsol, by which it would pin the Fermi level later. Around the In vacancy (3−), its 6 nearest O (at first 2.13 to 2.19 Å away) move about 0.1 Å outwards.", "O on Mo (4+), O on In (3+) and O on In (2+) are left out, since each doesn't hold that charge here, and takes electrons from the valence band or from distant atoms. Interstitial In (+), In on O (+), O on Mo (8−), O on Mo (7−), O on In (5−), O on In (4−), Mo on O (2−), Mo on O (−), In on O (−), In on Mo (5−) and In on Mo (4−) are left out, since each doesn't hold that charge here, and gives electrons to the conduction band or to distant atoms. Whether a defect holds a charge was tested only in PBEsol or r²SCAN, so a state that is left out might be held with the Fermi level between r²SCAN's band edge and HSE06's. The n-type limit lies beyond r²SCAN's own band edge, so such a state could pin the Fermi level sooner. Far inside a band, a charge state that wasn't calculated can form first. So may one that the defect doesn't hold at the band's edge. Such a limit can therefore be too hopeful, by up to about 1 eV."]}, "run_times": {"this_property": ["Our DFT code, r²SCAN single point (18 atoms, 75 k-points): 8 s on 4 vCPUs (Intel Xeon 6975P-C).", "Our DFT code, HSE06 single point (18 atoms, 64 k-points): 39 s on 16 vCPUs (AMD EPYC).", "Our DFT code, r²SCAN single point with band energies (18 atoms, 108 k-points, bands at 4 k-points): 12 s on 4 vCPUs (AMD EPYC).", "Our DFT code, r²SCAN DFPT Γ-point phonons, permittivity and Born charges with their ground state (18 atoms, 100 k-points, further k-points of its own for the field's response): 76 s on 16 vCPUs (AMD EPYC).", "pydefect, finite-size charge corrections, 156 runs: 2 to 4 s each on 4 vCPUs, summing to 6.4 min.", "Its runs, timed or not, include those on the perfect crystal, and any on an element, but not those behind its hull of competing phases."]}}